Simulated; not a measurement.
{"formula": "HgCr2Se4", "space_group": "Fd-3m", "property": "sound speeds, the Debye temperature, and rough estimates of the thermal conductivity", "method": {"name": "Christoffel's equation for sound, starting from the crystal as relaxed in revTPSS", "program": "VASP 6.6.1", "in_general": "The elastic constants, from strained cells in the ground state's own method, give the speeds and the Debye temperature. Cahill's model gives the conductivity of a glass, and Slack's formula a rough one for the crystal, with no scattering calculated and the anharmonicity guessed from Poisson's ratio. In our test on 51 measured crystals, with r²SCAN's elastic constants, Slack's was typically off by a factor of 2.6, either way. The ground state's own program gives the stresses. Our own scripts fit the elastic constants to them, and apply the published formulas.", "caveats": ["The ground state's runs didn't search the filling of the open d or f shell, so a state of lower energy, perhaps with a gap, may have been missed."]}, "structure": {"origin_choice": 2, "cell": {"a": 10.789}, "sites": [["Hg", "8a", 0.125, 0.125, 0.125], ["Cr", "16d", 0.5, 0.5, 0.5], ["Se", "32e", 0.2658, 0.2658, 0.2658]], "relaxed_in": "revTPSS", "starting_structure": "a calculated one from the Materials Project"}, "values": {"longitudinal_sound_speed_of_a_polycrystal_in_km/s": null, "shear_sound_speed_of_a_polycrystal_in_km/s": null, "Debye_mean_of_the_sound_speeds_in_km/s": null, "highest_sound_speed_in_any_direction_in_km/s": null, "lowest_sound_speed_in_any_direction_in_km/s": null, "acoustic_impedance_of_a_polycrystal_in_MRayl": null, "Debye_temperature_from_the_elastic_constants_in_K": null, "least_lattice_thermal_conductivity_at_300_K_by_Cahill's_model_in_W/(m_K)": null, "lattice_thermal_conductivity_at_300_K_by_Slack's_formula_in_W/(m_K)": null}, "notes_on_the_results": {"notes": ["Sound, from the elastic constants by VASP's revTPSS: not settled, since a strained cell's calculation failed."]}, "run_times": {"this_calculation": ["The learned potential PET-OMat, finite-difference Hessian to precondition DFT's relaxation, 2 runs (14 atoms): 10 s each on 4 vCPUs (AMD EPYC).", "VASP, revTPSS relaxation in a fixed cell for the elastic constants (14 atoms, 8×8×8 k-mesh, spin-polarised, 5 steps): 57 min on 32 vCPUs (AMD EPYC).", "VASP, revTPSS relaxation in a fixed cell for the elastic constants, unfinished (14 atoms, 8×8×8 k-mesh, spin-polarised): 5.0 h on 32 vCPUs (AMD EPYC).", "Together these used 190 vCPU-hours."]}}